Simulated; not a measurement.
{"formula": "K2Ni(SO4)2·6H2O", "space_group": "P2_1/c", "property": "magnetic ordering temperature, exchange couplings and magnons", "method": {"name": "r²SCAN+U (U = 2.4 eV on Ni) fit to collinear orders' energies, with a classical Monte Carlo", "program": "The DFT code and UppASD 6.0.2", "known_error": "On oxides and fluorides with a U it was mostly too low, and came within a quarter of the measured ordering temperature for 7 of 9 in our first test but only 1 of 11 in a second, where it gave 0.1 to 2 times the measured one, and it was far too high for a ferromagnetic iodide."}, "notes": ["These values belong to the calculated collinear order, which may well not be the real one, and another order would have others.", "The couplings are from the energies of collinear orders, with the relaxed crystal held. 13 runs were made, in cells of up to 124 atoms. The k-meshes have 8 to 20 points.", "The remaining notes are on the crystal's structure and ground state.", "In our tests on oxides of divalent Mn or Ni, the gap in r²SCAN with a U was mostly too narrow, by up to 1.8 eV.", "r²SCAN+U can choose the wrong magnetic order, or give one to a crystal that really has none."], "caution": "The crystal's structure or ground state is in some doubt; see the notes after the results.", "structure": {"cell": {"a": 6.13, "b": 12.103, "c": 8.922, "beta": 104.7}, "sites": [["K", "4e", 0.3448, 0.157, 0.6357], ["Ni", "2a", 0, 0, 0], ["H", "4e", 0.0012, 0.6893, 0.6398], ["H", "4e", 0.0728, 0.5992, 0.7691], ["H", "4e", 0.0886, 0.123, 0.2518], ["H", "4e", 0.3182, 0.0863, 0.2174], ["H", "4e", 0.3407, 0.5572, 0.4012], ["H", "4e", 0.3293, 0.6448, 0.5279], ["S", "4e", 0.2768, 0.633, 0.0874], ["O", "4e", 0.0351, 0.1144, 0.8317], ["O", "4e", 0.0536, 0.6713, 0.1047], ["O", "4e", 0.1645, 0.1118, 0.1687], ["O", "4e", 0.2497, 0.5714, 0.9411], ["O", "4e", 0.3016, 0.5664, 0.5005], ["O", "4e", 0.3845, 0.5593, 0.2185], ["O", "4e", 0.4268, 0.7298, 0.0895]], "relaxed_in": "r²SCAN+U (U = 2.4 eV on Ni)", "starting_structure": "a measured one from the Crystallography Open Database"}, "values": {"curie_temperature_K": null}, "ground_state": {"method": "r²SCAN+U", "program": "dft", "energy_above_hull_meV_per_atom": 0, "magnetic_order": "ferromagnetic", "kind_of_order_is_decided_in_this_method": false}, "notes_on_the_results": {"notes": ["They are fitted to E = −Σ J e·e over pairs of unit vectors, so a positive J favours parallel spins. There are 4 couplings, out to 9.0 Å, which take in those of longer bonds. The fit misses the energies by 0.00 meV per spin, where those energies span 0.04 meV per spin. The spins are Ni 2.0 μB, by the orders' net moments.", "No coupling reaches 0.01 meV, so its spins are as good as free, and there are no values.", "The remaining notes are on the crystal's structure and ground state.", "The magnetic order is undecided, since the lowest states are too close to rank with confidence."]}, "run_times": {"this_property": ["r²SCAN+U single point, 13 runs (spin-polarised): from 21 s (62 atoms, 20 k-points) to 49 s (124 atoms, 10 k-points) on 16 vCPUs (AMD EPYC), summing to 7.7 min."]}}